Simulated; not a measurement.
{"formula": "Rb2MgSiS4", "space_group": "Fddd", "property": "Bader charges", "method": {"name": "r²SCAN+rVV10, with Bader's analysis of the density", "program": "our DFT code", "known_error": "In our tests on over 100 crystals, our DFT code's and VASP's mean charges of an element differed by 0.01 e in the median, and by about 0.3 e at most, in perchlorates, where our DFT code's match a calculation with all the electrons."}, "notes": ["A Bader charge is not an oxidation state: in a salt it's usually smaller, and in an alloy it also counts how the atoms share the space.", "Our own script averages the atoms' charges, and gives any maximum of the density on a bond between two like atoms of a non-metal or metalloid to those atoms.", "The remaining notes are on the crystal's structure and ground state.", "The gap in r²SCAN+rVV10 is typically 20 to 30% too narrow, by our tests."], "values": {"mean_charges_e": {"Rb": 0.85, "Mg": 1.66, "Si": 2.67, "S": -1.51}, "mean_basin_volumes_Å3": {"Rb": 30.4, "Mg": 5.9, "Si": 5.7, "S": 38.4}}, "structure": {"origin_choice": 2, "cell": {"a": 5.804, "b": 13.172, "c": 23.694}, "sites": [["Rb", "16g", 0.125, 0.125, 0.303], ["Mg", "8a", 0.125, 0.125, 0.125], ["Si", "8b", 0.125, 0.125, 0.625], ["S", "32h", 0.0904, 0.2803, 0.824]], "relaxed_in": "r²SCAN+rVV10", "starting_structure": "a calculated one from the Alexandria database"}, "ground_state": {"method": "r²SCAN+rVV10", "program": "our DFT code", "energy_above_hull_meV_per_atom": 58, "magnetic_order": "none"}, "run_times": {"this_property": ["Our DFT code, r²SCAN+rVV10 single point with Bader charges (16 atoms, 120 k-points): 24 s on 16 vCPUs (Intel Xeon)."]}}